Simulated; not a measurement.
{"formula": "TlBiTe2", "space_group": "R-3m", "property": "the band gap as a Kohn–Sham gap plus an explicit derivative discontinuity", "method": {"name": "the GLLB-SC potential, starting from the crystal as relaxed in r²SCAN+rVV10", "program": "GPAW 26.7.0", "run_in": "GLLB-SC", "in_general": "Kuisma and colleagues' potential (2010) models exact exchange, and jumps when an electron is added. It runs self-consistently on the ground state's structure, in any antiferromagnetic order, without spin–orbit coupling. Against measured gaps (Tran and Blaha's list, 2017), at measured cells, ours err by 0.35 eV without bias for 29 common s–p semiconductors. They average 0.8 eV too high for 19 wide-gap insulators, and 0.9 too low for four copper(I) compounds. GPAW gives the levels and the discontinuity, and our own scripts find the band edges. Any check in JDFTx uses pseudopotentials from an atomic solver of our own, since it can't read GPAW's files."}, "values": {"band_gap_in_GLLB-SC_in_eV": 0.84, "excess_of_the_least_direct_gap_over_the_band_gap_in_GLLB-SC_in_eV": 0.01}, "structure": {"cell": {"a": 4.522, "c": 23.504}, "sites": [["Tl", "3a", 0, 0, 0], ["Bi", "3b", 0, 0, 0.5], ["Te", "6c", 0, 0, 0.242]], "relaxed_in": "r²SCAN+rVV10", "starting_structure": "a calculated one from the Materials Project"}, "notes_on_the_results": {"notes": ["Band gap in GLLB-SC, by GPAW, on the structure that r²SCAN+rVV10 gave: 0.84 eV, indirect, from a point near k = (0.12, 0, 1.15) to Γ. The least direct gap is 0.85 eV, at Γ. Here k is in the reciprocal axes of the conventional cell.", "The Kohn–Sham levels lie 0.58 eV apart, and the derivative discontinuity raises the empty ones by 0.26 eV.", "Band gap in r²SCAN+rVV10 itself, by our DFT code in the ground state: 0.55 eV, direct, at Γ."]}, "run_times": {"this_calculation": ["GPAW, GLLB-SC ground state and band-edge search (4 atoms, 196 k-points): 2.2 min on 16 vCPUs (AMD EPYC)."]}}